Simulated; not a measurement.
{"formula": "CrOCl", "space_group": "Pmmn", "property": "a magnetic insulator's quasiparticle gap, and each spin's band edges", "method": {"name": "spin-polarised G₀W₀, starting from the crystal as relaxed in r²SCAN+U+rVV10 (U = 1 eV on Cr)", "program": "VASP 6.6.1", "settings": {"start": "r²SCAN+U"}, "as_run": ["G₀W₀ from r²SCAN+U, by VASP, on its structure and magnetic order from r²SCAN+U+rVV10, with the screening's full dependence on frequency and without spin–orbit coupling or phonons. The start has a U of 1 eV on Cr, on which the result depends. G₀W₀'s self-energy takes that term's place.", "The shifts are those of like states in self-consistent r²SCAN+U, at the edges' k-points and others near them in energy. That run has a U of 4 eV, starts from the collinear filling of the d orbitals, and tries no other."], "by_quantity": ["band gap, least direct gap: G₀W₀ from r²SCAN+U", "band gap: G₀W₀ from r²SCAN+U with spin–orbit coupling"], "spin_orbit_shift_from": {"band gap": "r²SCAN+U"}, "in_general": "One step of many-body perturbation theory corrects each spin's band edges, in the ground state's magnetic order. Multiplets and phonons are left out, as is spin–orbit coupling unless named. Against 15 magnets' measured, mostly optical gaps, G₀W₀ from r²SCAN missed by 0.35 eV on average. From HSE06 it was near for Mn²⁺, and otherwise 0.8–1.8 eV too wide. In one more, nearly gapless in r²SCAN, both were far too narrow. VASP calculates every self-energy. Our own scripts extrapolate its results in mesh and basis, carry the basis's effect from state to state by a fit, interpolate between k-points, and add spin–orbit shifts from r²SCAN+U, or else PBEsol+U.", "caveats": ["In tests on several magnets, a second GW code with other pseudopotentials gave gaps up to 0.6 eV wider or narrower, which the stated numerical error doesn't cover."]}, "structure": {"origin_choice": 2, "cell": {"a": 3.19, "b": 3.858, "c": 7.706}, "sites": [["Cr", "2a", 0.25, 0.25, 0.1091], ["O", "2b", 0.25, 0.75, 0.0538], ["Cl", "2b", 0.25, 0.75, 0.6713]], "relaxed_in": "r²SCAN+U+rVV10 (U = 1 eV on Cr)", "starting_structure": "a calculated one from the Materials Project"}, "values": {"band_gap_by_G₀W₀_from_r²SCAN+U_in_eV": 3.38, "least_direct_gap_within_one_spin_by_G₀W₀_from_r²SCAN+U_in_eV": 3.56, "splitting_of_the_conduction_edge_between_the_spins_by_G₀W₀_from_r²SCAN+U_in_eV": 0.7, "splitting_of_the_valence_edge_between_the_spins_by_G₀W₀_from_r²SCAN+U_in_eV": 2.09, "edges_in_opposite_spins_by_G₀W₀_from_r²SCAN+U": false, "band_gap_of_the_r²SCAN+U_run_from_which_G₀W₀_starts_in_eV": 2.01, "margin_from_the_conduction_edge_up_to_the_lowest_empty_d_level_by_G₀W₀_from_r²SCAN+U_in_eV": 0, "band_gap_by_G₀W₀_from_r²SCAN+U_with_spin–orbit_coupling_in_eV": 3.38, "splitting_of_the_conduction_edge_between_the_spins_by_G₀W₀_from_r²SCAN+U_with_spin–orbit_coupling_in_eV": 0.71, "margin_from_the_conduction_edge_up_to_the_lowest_empty_d_level_by_G₀W₀_from_r²SCAN+U_with_spin–orbit_coupling_in_eV": 0}, "notes_on_the_results": {"notes": ["G₀W₀ from r²SCAN+U, by VASP, on its structure and magnetic order from r²SCAN+U+rVV10, with the screening's full dependence on frequency and without spin–orbit coupling or phonons. The start has a U of 1 eV on Cr, on which the result depends. G₀W₀'s self-energy takes that term's place.", "Band gap by G₀W₀: 3.38 eV, indirect, from the zone-boundary point k = (0, 0, 0.5) to a point near k = (0.3, 0, 0.5). Both edges belong to the majority spin. The least direct gap within one spin is 3.56 eV, at the zone-boundary point k = (0, 0, 0.5). Here k is in the reciprocal axes of the conventional cell.", "The valence top of the majority spin lies 2.09 eV above the other spin's, and the conduction bottom of the majority spin lies 0.70 eV below the other spin's. In r²SCAN+U+rVV10 the two bottoms lie 0.96 eV apart, and in r²SCAN+U they lie 0.78 eV apart.", "By their charge within the atoms' spheres, at the nearest k-points that were calculated, the states at the top are 52% Cr d, 22% Cl p and 13% O p, and those at the bottom 81% Cr d. Those at the other spin's bottom are 60% Cr d. In these runs r²SCAN+U's own gap is 2.01 eV. The electrons' permittivity ε∞, in the RPA on r²SCAN+U's orbitals, is 4.1 on the finest mesh. The quasiparticles' weights Z are 0.73 at the top and 0.71 at the bottom.", "Convergence: meshes of 8 and 32 k-points, with the screening and the empty bands cut off at 100 eV, put the two edge states 3.65 eV apart. Extrapolating the mesh changes that by 0.00 eV, and extrapolating the basis by −0.27 eV. These steps are numerical, and only their sum is G₀W₀'s gap. The basis's effect was found on a coarse mesh, with cutoffs of up to 400 eV, and carried to these states by a fit on their orbitals. The gap's numerical error is about ±0.08 eV, mostly from the basis. The error of the conduction bottoms' distance is about ±0.09 eV.", "With spin–orbit coupling and the spins along c, the gap is 3.38 eV and the two spins' conduction bottoms lie 0.71 eV apart. The shifts are those of like states in self-consistent r²SCAN+U, at the edges' k-points and others near them in energy. That run has a U of 4 eV, starts from the collinear filling of the d orbitals, and tries no other."], "on_the_method": {"caveats": ["The gap's numerical error is about ±0.08 eV, mostly from the basis.", "The error of the conduction bottoms' distance is about ±0.09 eV."], "uncertainty_of_the_calculation": {"band gap": "0.08 eV"}}}, "run_times": {"this_calculation": ["VASP, G₀W₀@r²SCAN+U quasiparticle energies with their ground state, 5 runs (6 atoms, spin-polarised): from 56 s (4 k-points, 240 bands, 100 eV screening cutoff) to 18 min (4 k-points, 1,744 bands, 400 eV screening cutoff) on 16 vCPUs (Intel Xeon), summing to 30 min.", "VASP, r²SCAN+U band energies with and without spin–orbit coupling, including their ground state (6 atoms, 4 k-points, spin-polarised): 3.7 min on 16 vCPUs (AMD EPYC).", "Together these used 9.1 vCPU-hours."]}}